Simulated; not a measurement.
{"formula": "C12H15ClN4O3", "space_group": "P-1", "property": "effective masses", "method": {"name": "r²SCAN+rVV10 without spin–orbit coupling or phonons, as the bare bands' conductivity masses, averaged over each edge's carriers at 300 K", "program": "The DFT code and BoltzTraP2 26.3.1"}, "notes": ["A carrier's mass is the harmonic mean over directions.", "The distance to the next band is the least at one k-point, among the states within 0.1 eV of the edge.", "A density-of-states mass gives the effective density of states at 300 K, and can lie under the conductivity mass where a band isn't parabolic.", "Values are capped at 50 mₑ. A heavier mass is only rough, and the interpolation's noise can make it far too light.", "Coordinates of k are in the reciprocal axes of the conventional cell."], "caution": "The crystal's structure or ground state is in some doubt; see the notes after the results.", "values": {"electron_mass_mₑ": 12, "electron_masses_by_direction_mₑ": {"at 19° from the normal to the bc plane": 6.6, "at 8° from [1−11]": 10, "at 29° from [011]": "over 50"}, "electron_density_of_states_mass_mₑ": 8.7, "effective_density_of_conduction_states_at_300_K_per_cm3": 6.5e+20, "conduction_bottom_at": "zone-boundary point k = (0, 0, 0.5)", "distance_to_the_next_conduction_band_eV": 0.26, "hole_mass_mₑ": 26, "hole_masses_by_direction_mₑ": {"at 11° from b": 13, "at 8° from a": 40, "at 8° from the normal to the ab plane": "over 50"}, "hole_density_of_states_mass_mₑ": 18, "effective_density_of_valence_states_at_300_K_per_cm3": 2e+21, "valence_top_at": "zone-boundary point k = (0, 0.5, 0)", "distance_to_the_next_valence_band_eV": 0.01}, "structure": {"cell": {"a": 6.461, "b": 8.145, "c": 12.854, "alpha": 93.67, "beta": 91.39, "gamma": 106}, "sites": [["C", "2i", 0.0753, 0.2395, 0.0417], ["C", "2i", 0.1736, 0.3031, 0.745], ["C", "2i", 0.1796, 0.2956, 0.6372], ["C", "2i", 0.2143, 0.4607, 0.8038], ["C", "2i", 0.2298, 0.4513, 0.5877], ["C", "2i", 0.26, 0.6126, 0.7561], ["C", "2i", 0.2691, 0.6105, 0.6468], ["C", "2i", 0.2788, 0.5906, 0.4289], ["C", "2i", 0.2841, 0.5692, 0.3171], ["C", "2i", 0.3167, 0.7514, 0.4851], ["C", "2i", 0.3127, 0.7605, 0.5916], ["C", "2i", 0.4006, 0.8157, 0.1016], ["H", "2i", 0.0539, 0.0521, 0.6111], ["H", "2i", 0.0561, 0.7008, 0.956], ["H", "2i", 0.0581, 0.1525, 0.1044], ["H", "2i", 0.0645, 0.1665, 0.9662], ["H", "2i", 0.1356, 0.1836, 0.7827], ["H", "2i", 0.2058, 0.33, 0.4389], ["H", "2i", 0.2115, 0.4624, 0.8882], ["H", "2i", 0.2537, 0.4398, 0.2802], ["H", "2i", 0.2876, 0.7343, 0.8009], ["H", "2i", 0.3169, 0.5576, 0.1259], ["H", "2i", 0.3457, 0.8643, 0.4416], ["H", "2i", 0.3408, 0.8833, 0.6355], ["H", "2i", 0.3914, 0.3262, 0.0325], ["H", "2i", 0.3482, 0.9927, 0.2121], ["H", "2i", 0.4565, 0.0668, 0.0934], ["O", "2i", 0.143, 0.1515, 0.5751], ["O", "2i", 0.2726, 0.3722, 0.0545], ["O", "2i", 0.4403, 0.7842, 0.0089], ["N", "2i", 0.2367, 0.4482, 0.4814], ["N", "2i", 0.3286, 0.7049, 0.2655], ["N", "2i", 0.3388, 0.6793, 0.163], ["N", "2i", 0.415, 0.972, 0.1433], ["Cl", "2i", 0.1486, 0.1258, 0.3164]], "relaxed_in": "r²SCAN+rVV10", "starting_structure": "a measured one from the Crystallography Open Database"}, "ground_state": {"method": "r²SCAN+rVV10", "program": "dft", "energy_above_hull_meV_per_atom": 206, "magnetic_order": "none"}, "notes_on_the_results": {"notes": ["The conduction band comes within 0.02 eV of its bottom at the zone-boundary point k = (0, 0.5, 0) too.", "Electrons, whose edge lies at the zone-boundary point k = (0, 0, 0.5): 6.57 mₑ at 19° from the normal to the bc plane, 10.1 at 8° from [1−11] and 440 at 29° from [011], with a harmonic mean of 11.8. Their band comes within 0.02 eV of that edge at the zone-boundary point k = (0, 0.5, 0), where the gap counts as direct. Their density-of-states mass, with all bands and valleys, is 8.72 mₑ. At the edge's own wavevector, the next band lies 0.57 eV higher. Among the states within 0.1 eV of the edge, that vertical distance falls to about 0.26 eV.", "Holes, whose edge lies at the zone-boundary point k = (0, 0.5, 0): 12.9 mₑ at 11° from b, 40.0 at 8° from a and 74 at 8° from the normal to the ab plane, with a harmonic mean of 25.8. Their density-of-states mass, with all bands and valleys, is 18.2 mₑ. At the edge's own wavevector, the next band lies 0.03 eV lower. Among the states within 0.1 eV of the edge, that vertical distance falls to about 0.01 eV.", "The remaining notes are on the crystal's structure and ground state.", "In our tests on crystals of molecules, so narrow a gap in r²SCAN+rVV10 was typically 25 to 40% narrower than HSE06's, which may itself be too narrow."], "on_the_method": {"known_error": "We have no test on crystals of molecules or on bands as narrow as its electrons' and holes', whose masses depend strongly on the functional, and whose real carriers often hop as small polarons."}}, "run_times": {"this_property": ["r²SCAN+rVV10 single point with band energies, 5 runs (70 atoms, 18 k-points): from 10 s (bands at 1 k-point) to 1.9 min (bands at 248 k-points) on 16 vCPUs, summing to 3.8 min.", "BoltzTraP2, band interpolation and Boltzmann transport (70 atoms, 5 bands, 267 irreducible k-points): 3 s on 4 vCPUs (Intel Xeon).", "Together these used 62 vCPU-minutes."]}}